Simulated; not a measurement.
{"formula": "GeS2", "space_group": "I-42d", "property": "dielectric response", "method": {"name": "r²SCAN perturbation theory, at 0 K", "program": "dft", "known_error": "In our tests against measurements, in r²SCAN, electronic permittivities of main-group and closed-shell compounds were typically 4% too high (65 crystals), and static ones under 20 were 4% off (85, mostly measured at room temperature)."}, "notes": ["The indices and the reflectance, at normal incidence, hold well below the gap and above the vibrations, and the polarisability is by Clausius and Mossotti's relation. A single permittivity is a mean over directions, and the single index and the reflectance follow from the mean electronic permittivity. The principal indices are listed lowest first, and the birefringence is their spread.", "Tensors have x along a and y in the plane of a and b, and a Born tensor is that of the atom at its site's listed position, with a row for each direction of the field.", "The listed frequencies are harmonic, at Γ and transverse, with each degenerate set given once. Stability away from Γ wasn't calculated.", "The static permittivity is for a cell that keeps its shape, so it leaves out any part from a piezoelectric strain.", "The remaining notes are on the crystal's structure and ground state.", "The measured crystal that matches it was made under high pressure, and may be only metastable at normal pressure.", "A real form can lie above another if it is made at high pressure or temperature. DFT can also misrank two forms, as r²SCAN puts rutile above anatase, and hcp Co above bcc.", "The gap in r²SCAN is typically 20 to 30% too narrow, by our tests."], "caution": "The crystal's structure or ground state is in some doubt; see the notes after the results.", "structure": {"cell": {"a": 5.676, "c": 9.021}, "sites": [["Ge", "4a", 0, 0, 0], ["S", "8d", 0.2282, 0.25, 0.125]], "relaxed_in": "r²SCAN", "starting_structure": "a measured one from the Crystallography Open Database"}, "values": {"static_permittivity": 8.03, "electronic_permittivity": 5.32, "ionic_permittivity": 2.72, "refractive_index": 2.31, "principal_refractive_indices": [2.29, 2.29, 2.335], "birefringence": 0.045, "reflectance_below_the_gap": 0.156, "electronic_polarisability_Å3_per_formula_unit": 10.2, "static_permittivity_tensor": [[7.54, 0, 0], [0, 7.54, 0], [0, 0, 9.01]], "electronic_permittivity_tensor": [[5.25, 0, 0], [0, 5.25, 0], [0, 0, 5.45]], "born_charges_e": [{"site": "Ge", "mean": 3.02, "tensor": [[2.97, -1.15, 0], [1.15, 2.97, 0], [0, 0, 3.11]]}, {"site": "S", "mean": -1.51, "tensor": [[-1.02, 0, 0], [0, -1.94, -0.76], [0, -0.74, -1.56]]}], "infrared_active_frequencies_cm-1": [102, 156, 162, 369, 372, 404], "permittivity_that_each_adds": [0.33, 0.8, 0.28, 0.38, 0.92, 0.01], "other_optical_frequencies_cm-1": [155, 201, 299, 376, 376], "highest_polar_longitudinal_frequency_cm-1": 420}, "measured": ["Measured on GeS2 (amorphous): refractive index 2.2 (at 589 nm).", "Measured on GeS2 (amorphous): refractive index 2.1635 (at 532 nm)."], "ground_state": {"method": "r²SCAN", "program": "dft", "energy_above_hull_meV_per_atom": 7, "magnetic_order": "none"}, "notes_on_the_results": {"notes": ["Of the 2.72 that the ions add to the mean permittivity, 0.92 comes from the vibration at 372 cm⁻¹ (kinetic energy 63% S and 37% Ge), 0.80 from that at 156 cm⁻¹ (72% S and 28% Ge) and 0.38 from that at 369 cm⁻¹ (81% S and 19% Ge). The lowest vibration that adds 0.1 or more is at 102 cm⁻¹ (91% S), and adds 0.33. The polar vibrations' mean frequency, weighted by what each adds and taken over inverse squares, is 179 cm⁻¹.", "The lowest optical vibration's kinetic energy is 91% S, and the highest one's 70% S and 30% Ge.", "The remaining notes are on the crystal's structure and ground state.", "Its volume ends 6% larger than in the measured structure from which it began, which is beyond the usual error.", "The crystal lies 7 meV per atom above another structure of this formula, a measured one (COD 2106673) in space group P2_1/c, whose strongest bonds, judged by their lengths, form layers."]}, "run_times": {"this_property": ["r²SCAN DFPT Γ-point phonons, permittivity and Born charges with their ground state (6 atoms, 75 k-points, 144-point k-mesh for the field's response in a reduced basis): 3.2 min on 4 vCPUs (AMD EPYC)."]}}